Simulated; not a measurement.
{"formula": "ScTiCu4Al2", "space_group": "I4_1/amd", "property": "orbital make-up of the electronic states", "method": {"name": "r²SCAN, with Löwdin's projections of the states", "program": "our DFT code", "known_error": "In our tests on 61 crystals, our DFT code and VASP agreed within 0.05 eV on a centre and 1 point on a share nine times in ten, but another choice of orbitals often changes a share by 10 to 60% of itself, and typically moves a centre by 0.1 eV, or by 0.3 for an early metal's d and 0.7 for a metal's p."}, "notes": ["Our DFT code projects the states on free atoms' orbitals, made orthogonal by Löwdin's method, and our own script averages over energy, so counts and shares are approximate.", "A shell's centre is the mean energy of the middle 80% of its filled states, over all its element's atoms, and its marks are the means around their 10% and 90% points. Its count includes its share of the bonds, so a formally empty shell has one too.", "Energies are from the Fermi level, and states are counted down to −12 eV, or −17 for Sc 3d, Ti 3d and Al 3p. A shell may have gaps between its marks, so its centre is a mean and needn't be a level. Weight in a distant band can pull a mark far out, and the centre too.", "Densities of states are of both spins, and are converged to about 5%, except beside narrow peaks and in dips. Those at the Fermi level are averaged over about 0.1 eV, so beside a steep edge they take in its tail.", "The rest of the states lies in shells that aren't named, such as most elements' outer s, or in no orbital, as between the atoms. Most metals' empty p shells aren't projected on, so their neighbours' counts and shares take in part of that weight.", "The d shell of Sc is wide enough to take in part of the neighbours' states, so its weight in the filled states and at the Fermi level can be too high."], "structure": {"origin_choice": 2, "cell": {"a": 6.059, "c": 12.165}, "sites": [["Sc", "4a", 0, 0.75, 0.125], ["Ti", "4b", 0, 0.25, 0.375], ["Cu", "16f", 0.2655, 0, 0], ["Al", "8e", 0, 0.25, 0.1217]], "relaxed_in": "r²SCAN", "starting_structure": "a calculated one from the Open Quantum Materials Database"}, "values": {"filled_shells": {"Sc 3d": {"electrons_per_atom": 2.1, "centre_eV": -2.46, "lower_mark_eV": -5.6, "upper_mark_eV": -0.4}, "Ti 3d": {"electrons_per_atom": 3.1, "centre_eV": -2.24, "lower_mark_eV": -5.2, "upper_mark_eV": -0.5}, "Cu 3d": {"electrons_per_atom": 9.7, "centre_eV": -3.77, "lower_mark_eV": -4.6, "upper_mark_eV": -2.8}, "Al 3p": {"electrons_per_atom": 2.9, "centre_eV": -3.32, "lower_mark_eV": -6.3, "upper_mark_eV": -0.9}}, "states_at_the_fermi_level_per_eV_per_atom": 0.27, "mean_states_per_eV_per_atom_in_ranges_from_the_fermi_level": {"−1.5 to 0 eV": 0.44, "−0.3 to 0 eV": 0.26, "0 to 0.3 eV": 0.29, "0 to 1.5 eV": 0.55}, "shares_at_the_fermi_level_percent": {"Ti 3d": 29, "Sc 3d": 23, "Al 3p": 18, "Cu 3d": 13, "the rest": 17}, "states_at_the_fermi_level_per_eV_per_atom_of_its_element": {"Sc 3d": 0.51, "Ti 3d": 0.63, "Cu 3d": 0.071, "Al 3p": 0.2}}, "ground_state": {"method": "r²SCAN", "program": "our DFT code", "energy_above_hull_meV_per_atom": 0, "magnetic_order": "none"}, "notes_on_the_results": {"notes": ["Within 1.5 eV of the Fermi level the density of states, per eV and atom and averaged over about 0.1 eV, is highest (1.05) at the upper end of that range. Within 1.5 eV of the Fermi level it is lowest (0.25) at −0.30 eV."]}, "run_times": {"this_property": ["Our DFT code, r²SCAN single point with density of states (16 atoms, 7×7×7 k-mesh, 12×12×12 k-mesh for the density of states): 28 s on 16 vCPUs (AMD EPYC)."]}}